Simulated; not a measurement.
{"formula": "CsRb2SbBr6", "space_group": "P2_1/c", "property": "relaxed structure and formation energy", "method": {"name": "r²SCAN+rVV10", "program": "dft"}, "notes": ["The values with spin–orbit coupling rest on a further run, with no atom moved. All the others leave it out.", "The hull is built from a list of measured and predicted phases of these elements, in the same method. Most of those were relaxed by a learned potential and then loosely by DFT, which in a few left the potential's cell as it was.", "A label such as Br1 counts that element's sites, in the structure's order.", "The formation energy is relative to bcc Cs, bcc Rb, rhombohedral Sb and solid Br₂.", "Our list of phases has no other structure of this formula, so none was compared.", "The gap of a halide in r²SCAN+rVV10 is typically 25 to 35% too narrow, by our tests.", "With spin–orbit coupling a gap in r²SCAN+rVV10 is usually too narrow, so it needn't be nearer the real one than the gap without."], "structure": {"cell": {"a": 7.943, "b": 8.88, "c": 14.301, "beta": 128.89}, "sites": [["Cs", "2a", 0, 0, 0], ["Rb", "4e", 0.2788, 0.0877, 0.7398], ["Sb", "2d", 0.5, 0, 0.5], ["Br", "4e", 0.1154, 0.0811, 0.2748], ["Br", "4e", 0.261, 0.6605, 0.0506], ["Br", "4e", 0.4543, 0.2359, 0.0933]], "relaxed_in": "r²SCAN+rVV10", "before_relaxation": {"source": "a calculated one from the Alexandria database", "space_group": "P2_1/c", "cell": {"a": 8.27, "b": 8.826, "c": 14.462, "beta": 124.86}, "sites": [["Cs", "2a", 0, 0, 0], ["Rb", "4e", 0.2798, 0.0797, 0.7484], ["Sb", "2d", 0.5, 0, 0.5], ["Br", "4e", 0.1466, 0.0599, 0.2849], ["Br", "4e", 0.2885, 0.6708, 0.0634], ["Br", "4e", 0.4272, 0.2319, 0.0812]]}}, "values": {"formation_energy_eV_per_atom": -1.483, "energy_above_hull_meV_per_atom": 45, "cohesive_energy_eV_per_atom": 2.9, "band_gap_eV": 3.32, "gap_is_direct": true, "least_direct_gap_eV": 3.32, "density_g_per_cm3": 3.83, "volume_Å3_per_atom": 39.26, "magnetic_order": "none", "formation_energy_with_spin_orbit_eV_per_atom": -1.477, "band_gap_with_spin_orbit_eV": 3.09, "least_direct_gap_with_spin_orbit_eV": 3.09, "dimensions_of_bonding": 3, "is_polar": false, "nearest_neighbours_Å": {"Sb–Br": 2.81, "Rb–Br": 3.36, "Cs–Br": 3.47}, "neighbours": {"Cs": "6 Br (2 at 3.47, 2 at 3.50 and 2 at 3.63 Å) [CsBr₆ octahedron, angles 76 to 104°]", "Rb": "7 Br at 3.36 to 3.70 Å", "Sb": "6 Br (4 at 2.81 and 2 at 2.83 Å) [SbBr₆ octahedron]", "Br1": "1 Sb at 2.81 Å, 2 Rb at 3.36 and 3.38 Å and 1 Cs at 3.50 Å", "Br2": "1 Sb at 2.81 Å, 3 Rb (1 at 3.42, 1 at 3.69 and 1 at 3.70 Å) and 1 Cs at 3.47 Å", "Br3": "1 Sb at 2.83 Å, 2 Rb at 3.48 and 3.53 Å and 1 Cs at 3.63 Å"}, "lowest_mixture_of_other_formulas": [{"formula": "Cs3Sb2Br9", "space_group": "P-3m1", "share_of_atoms": 0.467, "formation_energy_eV_per_atom": -1.349, "structure_is_from": "the Materials Project"}, {"formula": "Rb3SbBr6", "space_group": "Pnma", "share_of_atoms": 0.333, "formation_energy_eV_per_atom": -1.505, "structure_is_by_analogy": true}, {"formula": "RbBr", "space_group": "Pm-3m", "share_of_atoms": 0.2, "formation_energy_eV_per_atom": -1.985, "structure_is_from": "the Materials Project"}], "energy_above_that_mixture_meV_per_atom": 45}, "notes_on_the_results": {"notes": ["DFT reaches this structure both by itself and after a learned potential has taken the relaxation's first steps. No distortion of lower symmetry was looked for, except any that an order of spins or orbitals brings, so the crystal may be unstable against one.", "The RbBr in the mixture lies 3 meV per atom below its usual form, which is in space group Fm-3m (COD 9009737).", "No moments survive from a start with parallel spins.", "The band gap is direct, at the zone-boundary point k = (0.5, 0, −1). Here k is in the reciprocal axes of the conventional cell."], "on_the_method": {"known_error": "On compounds with a large volume per atom in our tests, it missed measured formation enthalpies by 0.06 eV per atom and volumes by 1.7% on average. Its competing phases and elements may have used any of our builds. Put on one zero, their energies agreed within 0.13 meV per atom in nine of ten, but about one magnetic run in fifty ended in another state."}}, "run_times": {"relaxation_and_ground_state": ["The learned potential PET-MAD, first guess at the structure, which DFT may not use (20 atoms): 11 s on 4 vCPUs (Intel Xeon).", "r²SCAN+rVV10 single point, 2 runs (20 atoms, 12 k-points, spin-polarised): 13 to 14 s each on 16 vCPUs (Intel Xeon).", "r²SCAN+rVV10 single point (20 atoms, 12 k-points): 21 s on 4 vCPUs (Intel Xeon).", "r²SCAN+rVV10 relaxation, 5 runs (20 atoms): from 10 s (8 k-points, 5 steps) to 25 s (12 k-points, 9 steps) on 16 vCPUs (Intel Xeon), summing to 79 s.", "r²SCAN+rVV10 single point with band energies, 2 runs (20 atoms, 12 k-points): 11 s (bands at 32 k-points) and 24 s (bands at 60 k-points) on 16 vCPUs (Intel Xeon).", "r²SCAN+rVV10+SOC single point with band energies, 2 runs (20 atoms, 12 k-points): 29 s (with a search for the band edges over many further k-points) and 34 s (bands at 11 k-points) on 16 vCPUs (Intel Xeon).", "Together these used 57 vCPU-minutes."]}}